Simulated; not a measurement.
{"material": "amorphous B₅₉La₂₃Ti₁₈ oxide", "family": "silicate glasses and oxynitrides", "design": {"base": "B", "second": "Ti", "second_percent": 18, "third": "La", "third_percent": 23, "fourth": null, "fourth_percent": 0, "nitrogen": 0}, "nominal_atomic_percent": {"B": 22.78, "La": 8.88, "O": 61.39, "Ti": 6.95}, "method": "One cell of this glass, which learned potentials quenched from the melt and DFT then relaxed. One cell's values scatter about the glass's. Springs kept the hot anions from pairing. So fast a quench leaves more disorder than a real glass has, and the composition may really crystallise or unmix. VASP then calculated the cells in r²SCAN+rVV10 at one k-point, without spin. A cell counts as relaxed if no force is over 0.15 eV/Å. A learned potential proposes how the ions follow a strain or a field, and directions in which it slides are pinned. That can leave one cell's modulus a fifth too high. The moduli are Voigt's averages, an upper bound. Neighbours are counted within 1.32 times the cation's usual distance to its three nearest anions, and their means are over the cations. The mean bond length averages each kind of bond's median. The formation energy is from the elements' crystals and molecules, whose runs had their own cutoff and k-meshes, with no correction. The electrons' responses are plain r²SCAN's. The spectrum is of independent electrons on a finer mesh, with the empty bands raised by HSE06's shift. Tauc's line is fitted where α is 30,000 to 200,000 per cm, and no gap is given where it ends well below the cells' lowest transitions. The index is at 633 nm, from ε∞ in a finite field, with that spectrum's dispersion.", "check_against_measurements": {"summary": "Against measurements on dense films and bulk glasses of oxides and oxynitrides, this method's mean error, and its root-mean-square error in a change, were: density 1% low and 5% (45 cases); Young's modulus 18% low and 21% (29 cases); index 1% high and 3% (34 cases); dielectric constant κ 3% low and 37% (76 cases); Tauc gap 13% low and 23% (31 cases, and 1 with no value). Over amorphous materials of all sorts, they were 1% high and 2% for 50 bond lengths, and 1% high and 13% for 53 coordination numbers. No formation energy or thermal conductivity was compared.", "properties": {"density": {"bar": "met", "least_change_taken_as_resolved": "12%"}, "Young's modulus": {"bar": "missed, with an error in a change of 21% (23% among films), against a bar of 11% and 64% for predicting no change", "least_change_taken_as_resolved": "26%"}, "refractive index": {"bar": "missed, with an error in a change of 4.1% among films, against a bar of 3.5% and 19% for predicting no change", "least_change_taken_as_resolved": "7%"}, "dielectric constant κ": {"bar": "missed, with an error in a change of 37% (45% among films), against a bar of 15% and 90% for predicting no change", "least_change_taken_as_resolved": "57%"}, "Tauc gap": {"bar": "missed, with an error in a change of 23%, against a bar of 9% and 39% for predicting no change", "least_change_taken_as_resolved": "26%"}, "mean bond length": {"bar": "missed, with an error in a change of 2.7% among films, against a bar of 2% and 22% for predicting no change", "least_change_taken_as_resolved": "4%"}, "mean coordination number": {"bar": "missed, with an error in a change of 13% (15% among films), against a bar of 10% and 69% for predicting no change", "least_change_taken_as_resolved": "17%"}}}, "atoms_in_the_cell": {"B": 23, "La": 9, "O": 62, "Ti": 7}, "density_g_per_cm3": 3.948, "youngs_modulus_gpa": 78.94, "mean_coordination": 4.744, "mean_bond_length_angstrom": 1.966, "formation_energy_ev_per_atom": -3.032, "static_dielectric_constant": 13.101, "refractive_index": 1.864, "tauc_gap_ev": 4.31, "bulk_modulus_gpa": 65.486, "shear_modulus_gpa": 30.383, "electronic_dielectric_constant": 3.379, "hse06_gap_between_levels_at_gamma_ev": 4.567, "failures": [], "structure_from_the_learned_potential": {"cubic_cell_side_angstrom": 10.616, "positions_angstrom": {"B": [[0.374, 8.13, 0.764], [9.838, 4.839, 9.163], [7.168, 2.981, 6.929], [2.126, 7.894, 2.522], [3.002, 3.424, 2.881], [4.819, 9.298, 9.747], [4.148, 10.478, 5.471], [7.593, 5.264, 1.507], [2.867, 2.202, 9.687], [3.674, 2.187, 4.933], [5.972, 1.386, 4.874], [5.055, 5.868, 7.732], [10.134, 1.217, 10.137], [0.124, 7.739, 7.111], [6.285, 0.616, 1.722], [3.99, 1.565, 1.25], [1.292, 5.309, 2.599], [3.721, 7.267, 0.036], [4.688, 3.344, 6.852], [6.957, 6.918, 4.079], [7.148, 10.122, 10.362], [0.618, 4.696, 5.08], [10.047, 5.815, 1.026]], "La": [[1.976, 9.835, 8.629], [4.87, 4.624, 0.446], [10.577, 2.103, 7.236], [9.754, 7.614, 3.792], [2.216, 5.17, 8.198], [6.2, 8.77, 6.882], [5.455, 8.583, 2.396], [8.472, 3.625, 3.754], [2.946, 7.239, 5.27]], "O": [[1.454, 7.486, 7.399], [10.073, 7.286, 1.335], [7.206, 6.527, 7.112], [1.971, 1.663, 8.852], [3.685, 8.629, 10.274], [1.34, 0.691, 3.236], [4.548, 4.701, 7.122], [1.409, 0.349, 6.725], [7.406, 7.461, 2.909], [1.004, 8.796, 4.871], [0.27, 4.1, 8.805], [9.209, 2.223, 10.214], [7.432, 10.527, 8.985], [8.737, 4.948, 8.304], [6.51, 3.231, 9.92], [1.701, 5.166, 5.728], [8.353, 9.579, 0.288], [1.55, 6.753, 3.085], [7.505, 3.961, 6.056], [3.46, 1.296, 0.038], [0.658, 5.227, 1.34], [10.145, 0.429, 8.986], [5.76, 7.289, 4.612], [7.952, 7.9, 8.977], [3.25, 0.743, 4.971], [5.066, 2.287, 4.462], [9.972, 6.843, 6.343], [2.788, 2.925, 4.097], [9.988, 0.716, 5.199], [8.937, 5.25, 1.844], [3.76, 2.773, 1.875], [0.198, 8.667, 10.151], [10.146, 8.837, 7.647], [8.089, 2.282, 7.662], [5.715, 5.76, 8.937], [3.216, 8.4, 3.126], [5.519, 0.178, 5.444], [6.922, 10.608, 2.715], [7.954, 6.069, 4.643], [1.51, 8.521, 1.458], [5.953, 9.275, 10.553], [0.389, 4.806, 3.699], [9.656, 5.698, 10.208], [2.597, 4.663, 2.51], [4.492, 6.999, 7.285], [6.831, 0.836, 0.461], [3.31, 3.483, 9.627], [7.126, 5.933, 0.399], [9.253, 1.75, 2.779], [4.682, 9.819, 8.537], [3.046, 6.326, 9.978], [0.41, 0.923, 0.485], [9.637, 9.777, 2.935], [3.612, 2.738, 6.31], [6.746, 4.496, 2.237], [4.894, 0.705, 1.85], [10.136, 4.11, 5.726], [8.023, 9.281, 5.097], [7.315, 1.57, 4.779], [5.839, 2.659, 7.143], [4.52, 6.908, 1.077], [3.864, 9.276, 5.972]], "Ti": [[7.559, 6.207, 9.22], [9.197, 9.31, 9.287], [1.114, 10.567, 4.979], [8.508, 5.6, 6.42], [8.455, 0.086, 4.174], [7.522, 1.932, 9.497], [10.526, 0.632, 2.23]]}}, "structure_relaxed_by_dft": {"cubic_cell_side_angstrom": 10.593, "positions_angstrom": {"B": [[0.377, 8.12, 0.74], [9.817, 4.814, 9.129], [7.144, 2.955, 6.908], [2.108, 7.904, 2.534], [2.984, 3.408, 2.864], [4.844, 9.303, 9.761], [4.128, 10.442, 5.463], [7.561, 5.282, 1.538], [2.874, 2.214, 9.637], [3.643, 2.173, 4.915], [5.953, 1.382, 4.851], [5.062, 5.851, 7.716], [10.147, 1.224, 10.099], [0.116, 7.704, 7.07], [6.294, 0.627, 1.707], [3.979, 1.55, 1.221], [1.298, 5.304, 2.587], [3.703, 7.296, 0.079], [4.663, 3.333, 6.83], [6.897, 6.873, 4.076], [7.19, 10.092, 10.351], [0.621, 4.688, 5.071], [10.016, 5.8, 1.022]], "La": [[2.015, 9.832, 8.614], [4.852, 4.647, 0.486], [10.558, 2.093, 7.207], [9.705, 7.57, 3.767], [2.235, 5.204, 8.208], [6.208, 8.764, 6.884], [5.425, 8.607, 2.431], [8.471, 3.607, 3.732], [2.984, 7.184, 5.26]], "O": [[1.444, 7.479, 7.383], [10.053, 7.272, 1.309], [7.162, 6.509, 7.104], [1.966, 1.689, 8.8], [3.694, 8.66, 10.291], [1.325, 0.682, 3.22], [4.538, 4.697, 7.084], [1.396, 0.322, 6.7], [7.333, 7.412, 2.895], [0.976, 8.75, 4.871], [0.29, 4.114, 8.742], [9.228, 2.244, 10.164], [7.45, 10.483, 8.958], [8.706, 4.924, 8.274], [6.538, 3.255, 9.928], [1.704, 5.154, 5.728], [8.408, 9.577, 0.297], [1.553, 6.743, 3.081], [7.484, 3.939, 6.036], [3.462, 1.288, 10.592], [0.656, 5.207, 1.329], [10.15, 0.427, 8.95], [5.704, 7.248, 4.622], [7.936, 7.863, 8.99], [3.228, 0.723, 4.949], [5.037, 2.279, 4.441], [9.948, 6.803, 6.302], [2.75, 2.904, 4.076], [9.951, 0.713, 5.193], [8.911, 5.263, 1.87], [3.723, 2.752, 1.848], [0.228, 8.639, 10.092], [10.08, 8.795, 7.605], [8.066, 2.25, 7.639], [5.7, 5.721, 8.933], [3.192, 8.42, 3.148], [5.501, 0.164, 5.413], [6.923, 0.003, 2.707], [7.91, 6.042, 4.637], [1.492, 8.534, 1.468], [5.98, 9.262, 10.563], [0.393, 4.797, 3.687], [9.6, 5.651, 10.19], [2.614, 4.666, 2.497], [4.478, 6.992, 7.301], [6.86, 0.848, 0.456], [3.335, 3.493, 9.593], [7.085, 5.94, 0.428], [9.239, 1.724, 2.752], [4.707, 9.822, 8.545], [3.006, 6.368, 9.999], [0.443, 0.917, 0.47], [9.607, 9.731, 2.947], [3.581, 2.725, 6.292], [6.72, 4.493, 2.263], [4.9, 0.705, 1.82], [10.108, 4.097, 5.708], [7.981, 9.245, 5.083], [7.297, 1.576, 4.758], [5.813, 2.643, 7.127], [4.504, 6.925, 1.115], [3.842, 9.248, 5.992]], "Ti": [[7.539, 6.174, 9.233], [9.186, 9.3, 9.221], [1.102, 10.522, 4.955], [8.469, 5.576, 6.406], [8.439, 0.079, 4.169], [7.523, 1.943, 9.486], [10.498, 0.598, 2.201]]}}, "run_times": ["melt and quench on the learned potential PET-MAD-S 1.6 (with VASP's single points, to correct its pressure), 6 runs (101 atoms): 6,367 to 11,726 s each on 4 vCPUs (AMD EPYC).", "r²SCAN+rVV10 relaxation in VASP, 6 runs (101 atoms): 292 to 1,205 s each on 16 vCPUs (AMD EPYC, Intel Xeon).", "r²SCAN response to a field in VASP, 4 runs (101 atoms): 1,149 to 3,119 s each on 16 vCPUs (AMD EPYC, Intel Xeon).", "r²SCAN+rVV10 force constants in VASP, 4 runs (101 atoms): 716 to 1,346 s each on 16 vCPUs (AMD EPYC, Intel Xeon).", "r²SCAN+rVV10 elastic constants in VASP, 6 runs (101 atoms): 1,194 to 2,517 s each on 16 vCPUs (AMD EPYC, Intel Xeon).", "HSE06 levels in VASP, 4 runs (101 atoms): 161 to 264 s each on 16 vCPUs (AMD EPYC, Intel Xeon).", "r²SCAN optical spectrum in VASP, 4 runs (101 atoms): 643 to 777 s each on 16 vCPUs (AMD EPYC, Intel Xeon)."]}